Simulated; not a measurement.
{"formula": "YAlO3", "space_group": "P6_3/mmc", "property": "an insulator's gap by self-consistent GW, with excitons in the screening", "method": {"name": "QSGW with the vertex, starting from the crystal as relaxed in r²SCAN", "program": "VASP 6.6.1; our DFT code", "as_run": ["QSGW with the vertex, by VASP on top of our DFT code's G₀W₀, on the structure that r²SCAN relaxed in our DFT code, without spin–orbit coupling or phonons. Starting from HSE06, the levels and orbitals are iterated in both G and the screening, first plainly and then with the attraction between electrons and holes in the screening."], "by_quantity": ["band gap, least direct gap: QSGW with the vertex"], "in_general": "Quasiparticle self-consistent GW, with a vertex that adds the attraction between electrons and holes to its screening, and so removes most of plain QSGW's excess. A like method missed measured gaps by 0.3 eV on average over 101 crystals (Großmann and colleagues, 2025). Spin–orbit coupling and phonons, which both narrow gaps, are left out. Our DFT code calculates the first step and VASP the further cycles. Our own scripts extrapolate the first step in plane waves and k-points, add the cycles' change, corrected for their coarse mesh, and interpolate onto denser bands.", "caveats": ["The vertex's step is from 24 k-points, with 30 filled bands and 13 empty ones. The numerical error is about ±0.40 eV, its largest part from the vertex's bands and cycles.", "This hexagonal YAlO₃ follows an early report. A later study finds that compound to hold carbonate."]}, "notes": ["QSGW with the vertex, by VASP on top of our DFT code's G₀W₀, on the structure that r²SCAN relaxed in our DFT code, without spin–orbit coupling or phonons. Starting from HSE06, the levels and orbitals are iterated in both G and the screening, first plainly and then with the attraction between electrons and holes in the screening.", "The attraction between electrons and holes makes the electrons screen more strongly, and that is what narrows the gap."], "values": {"band_gap_by_QSGW_with_the_vertex_in_eV": 7.25, "least_direct_gap_by_QSGW_with_the_vertex_in_eV": 7.63}, "structure": {"cell": {"a": 3.456, "c": 11.365}, "sites": [["Y", "2a", 0, 0, 0], ["Al", "2c", "1/3", "2/3", 0.25], ["O", "2b", 0, 0, 0.25], ["O", "4f", "1/3", "2/3", 0.0916]], "relaxed_in": "r²SCAN", "starting_structure": "a calculated one from the Materials Project"}, "notes_on_the_results": {"notes": ["Band gap by QSGW with the vertex: 7.25 eV, indirect, from K to Γ. The least direct gap is 7.63 eV, at Γ.", "Between the two edge states HSE06 gives a gap of 5.35 eV, one step of GW from it gives 6.56, QSGW gives 7.59 and QSGW with the vertex gives 7.25."], "on_the_method": {"uncertainty_of_the_calculation": {"band gap": "0.4 eV"}}}, "run_times": {"this_calculation": ["Our DFT code, G₀W₀@HSE06 quasiparticle energies with their ground state (10 atoms, 54 k-points, 299 bands, 100 eV screening cutoff): 37 s on 4 vCPUs (AMD EPYC).", "Our DFT code, G₀W₀@HSE06 quasiparticle energies with their ground state (10 atoms, 98 k-points, 299 bands, 100 eV screening cutoff): 67 s on 16 vCPUs (Intel Xeon).", "Our DFT code, G₀W₀@r²SCAN quasiparticle energies with their ground state, 4 runs (10 atoms, 9 k-points): from 6 s (299 bands, 100 eV screening cutoff) to 44 s (1,159 bands, 260 eV screening cutoff) on 4 vCPUs (AMD EPYC), summing to 72 s.", "Our DFT code, r²SCAN single point with band energies, 2 runs (10 atoms, 98 k-points): 4 s (bands at 2 k-points) and 5 s (bands at 24 k-points) on 4 vCPUs."]}}